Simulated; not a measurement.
{"formula": "TaV5Ir2", "space_group": "P-4m2", "property": "orbital make-up of the electronic states", "method": {"name": "r²SCAN, with Löwdin's projections of the states", "program": "our DFT code", "known_error": "In our tests on 61 crystals, our DFT code and VASP agreed within 0.05 eV on a centre and 1 point on a share nine times in ten, but another choice of orbitals often changes a share by 10 to 60% of itself, and typically moves a centre by 0.1 eV, or by 0.3 for an early metal's d and 0.7 for a metal's p."}, "notes": ["Our DFT code projects the states on free atoms' orbitals, made orthogonal by Löwdin's method, and our own script averages over energy, so counts and shares are approximate.", "A shell's centre is the mean energy of the middle 80% of its filled states, over all its element's atoms, and its marks are the means around their 10% and 90% points. Its count includes its share of the bonds, so a formally empty shell has one too.", "Energies are from the Fermi level, and states are counted down to −12 eV, or −17 for Ta 5d and V 3d. A shell may have gaps between its marks, so its centre is a mean and needn't be a level. Weight in a distant band can pull a mark far out, and the centre too.", "Densities of states are of both spins, and are converged to about 5%, except beside narrow peaks and in dips. Those at the Fermi level are averaged over about 0.1 eV, so beside a steep edge they take in its tail.", "The rest of the states lies in shells that aren't named, such as most elements' outer s, or in no orbital, as between the atoms. Most metals' empty p shells aren't projected on, so their neighbours' counts and shares take in part of that weight.", "These states are calculated without spin–orbit coupling, which would split Ir 5d and Ta 5d."], "structure": {"cell": {"a": 4.811, "c": 4.871}, "sites": [["Ta", "1a", 0, 0, 0], ["V", "1d", 0, 0, 0.5], ["V", "4k", 0.2513, 0.5, 0.253], ["Ir", "2g", 0, 0.5, 0.7448]], "relaxed_in": "r²SCAN", "starting_structure": "a calculated one from the Open Quantum Materials Database"}, "values": {"filled_shells": {"Ta 5d": {"electrons_per_atom": 4.1, "centre_eV": -2.82, "lower_mark_eV": -5.2, "upper_mark_eV": -0.9}, "V 3d": {"electrons_per_atom": 3.9, "centre_eV": -1.93, "lower_mark_eV": -4.6, "upper_mark_eV": -0.6}, "Ir 5d": {"electrons_per_atom": 7.8, "centre_eV": -3.99, "lower_mark_eV": -5.1, "upper_mark_eV": -2.1}}, "states_at_the_fermi_level_per_eV_per_atom": 0.47, "mean_states_per_eV_per_atom_in_ranges_from_the_fermi_level": {"−1.5 to 0 eV": 1.02, "−0.3 to 0 eV": 0.46, "0 to 0.3 eV": 0.81, "0 to 1.5 eV": 1.08}, "shares_at_the_fermi_level_percent": {"V 3d": 71, "Ir 5d": 11, "Ta 5d": 7, "the rest": 11}, "states_at_the_fermi_level_per_eV_per_atom_of_its_element": {"Ta 5d": 0.28, "V 3d": 0.54, "Ir 5d": 0.2}}, "ground_state": {"method": "r²SCAN", "program": "our DFT code", "energy_above_hull_meV_per_atom": 31, "magnetic_order": "none"}, "notes_on_the_results": {"notes": ["Within 1.5 eV of the Fermi level the density of states, per eV and atom and averaged over about 0.1 eV, is highest (1.76) at the lower end of that range. Within 1.5 eV of the Fermi level it is lowest (0.44) at −0.10 eV."]}, "run_times": {"this_property": ["Our DFT code, r²SCAN single point with density of states (8 atoms, 448 k-points, 14×14×14 k-mesh for the density of states): 26 s on 16 vCPUs (AMD EPYC)."]}}